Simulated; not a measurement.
{"formula": "C11H12N4S2", "space_group": "P-1", "property": "refractive index and optical absorption", "method": {"name": "r²SCAN+rVV10 by independent particles, moved to HSE06's gap, without excitons, local fields, phonons or spin–orbit coupling", "program": "dft", "known_error": "In our tests on three crystals of molecules or rare-gas atoms the refractive index was 6 to 9% too high, partly because their relaxed cells are denser than the measured ones."}, "notes": ["Local fields, which are strong in a molecule or a molecular ion, would lower the index most along its bonds, and can halve the birefringence.", "The onsets rest on HSE06's gap, which is too narrow in such crystals, and leave out excitons, which lower a real edge and so take back much of that error, or reverse it. In our two tests, that gap lay 0.3 and 0.4 eV above the measured edge of absorption.", "Coordinates of k are in the reciprocal axes of the conventional cell.", "The remaining notes are on the crystal's structure and ground state.", "In a crystal of molecules, the gap in r²SCAN+rVV10 was typically 35 to 45% narrower than by G₀W₀ in our tests."], "values": {"refractive_index_at_long_wavelengths": 1.92, "electronic_permittivity": 3.78, "refractive_index_at_589_nm": 2.06, "refractive_index_at_589_nm_by_polarisation": {"at 46° from c": 1.61, "at 36° from a": 2.01, "at 43° from b": 2.56}, "birefringence_at_long_wavelengths": 0.679, "birefringence_at_589_nm": 0.956, "abbe_number": 6.2, "onset_of_direct_absorption_at_1_per_μm_eV": 2.91, "onset_above_band_gap_eV": 0.1, "onset_of_direct_absorption_at_10_per_μm_eV": 2.94, "direct_absorption_at_589_nm_per_μm": 0, "efficiency_of_an_ideal_solar_cell_0.5_μm_thick_by_direct_absorption_percent": 5.4}, "structure": {"cell": {"a": 7.522, "b": 9.583, "c": 9.315, "alpha": 75.97, "beta": 71.97, "gamma": 68.54}, "sites": [["C", "2i", 0.0391, 0.0837, 0.2355], ["C", "2i", 0.0754, 0.6886, 0.5642], ["C", "2i", 0.0594, 0.8323, 0.1844], ["C", "2i", 0.1233, 0.9597, 0.1476], ["C", "2i", 0.1427, 0.7194, 0.0928], ["C", "2i", 0.2754, 0.9694, 0.0163], ["C", "2i", 0.2669, 0.4686, 0.9028], ["C", "2i", 0.294, 0.7306, 0.9612], ["C", "2i", 0.3364, 0.7698, 0.4559], ["C", "2i", 0.3611, 0.8566, 0.9252], ["C", "2i", 0.4629, 0.8662, 0.4187], ["H", "2i", 0.0575, 0.1768, 0.714], ["H", "2i", 0.0888, 0.1824, 0.1871], ["H", "2i", 0.0917, 0.6215, 0.125], ["H", "2i", 0.1152, 0.5264, 0.8937], ["H", "2i", 0.201, 0.511, 0.4325], ["H", "2i", 0.2722, 0.4151, 0.0197], ["H", "2i", 0.3251, 0.0681, 0.9862], ["H", "2i", 0.339, 0.384, 0.8258], ["H", "2i", 0.3762, 0.9853, 0.3974], ["H", "2i", 0.4186, 0.166, 0.6817], ["H", "2i", 0.4786, 0.8654, 0.8239], ["H", "2i", 0.5283, 0.8521, 0.5131], ["N", "2i", 0.0874, 0.9223, 0.6349], ["N", "2i", 0.1567, 0.798, 0.5611], ["N", "2i", 0.2159, 0.5999, 0.4659], ["N", "2i", 0.3751, 0.6485, 0.3973], ["S", "2i", 0.148, 0.3297, 0.3433], ["S", "2i", 0.4074, 0.598, 0.8345]], "relaxed_in": "r²SCAN+rVV10", "starting_structure": "a measured one from the Crystallography Open Database"}, "ground_state": {"method": "r²SCAN+rVV10", "program": "dft", "energy_above_hull_meV_per_atom": 237, "magnetic_order": "none"}, "notes_on_the_results": {"notes": ["Every transition is moved up by 0.70 eV, which makes the least direct gap 2.91 eV, as in HSE06. The band gap in HSE06 is 2.81 eV, and without phonons nothing is absorbed between the two.", "The transition across r²SCAN+rVV10's least direct gap, at a point near k = (0.3, 0, 0.11), is allowed: its Kane energy 2|p|²/m is 1.04 eV, as a mean over polarisations.", "Some polarisation reaches 1 per μm at 2.91 eV, and at 3.35 eV all of them do, a spread of 0.43 eV. The first polarisation lies at 38° from b and the last at 47° from c, 89° apart.", "Up to 10 eV, the mean ε₂, smoothed by 0.1 eV, has 7 peaks, of which the lowest in energy and the most prominent are 4.3 at 3.1 eV, 4.0 at 3.5 eV, 2.6 at 5.2 eV and 2.6 at 5.9 eV.", "The mean indices, the absorption, its onsets and the efficiency are from n and k averaged over the three principal polarisations, whose permittivities are the eigenvalues of the complex tensor. The electronic permittivity is the mean of those eigenvalues in the static limit, and so needn't be the mean index squared.", "Sunlight (AM1.5G) offers 3.0 mA/cm² above the band gap of 2.81 eV, of which a film 500 nm thick on a mirror, with no reflection at its front, absorbs 2.4 by direct transitions. With only the radiative loss of a perfect absorber with that gap, a film's efficiency would be 5.4%.", "The remaining notes are on the crystal's structure and ground state.", "Its volume ends 6% smaller than in the measured structure from which it began. The calculation leaves out thermal and zero-point expansion."]}, "run_times": {"this_property": ["HSE06 single point with band energies (58 atoms, 18 k-points, bands at 8 k-points): 52 s on 32 vCPUs (Intel Xeon).", "r²SCAN+rVV10 single point with independent-particle optics (58 atoms, 36 k-points, 230 bands, k·p interpolation between the k-points): 44 s on 16 vCPUs (AMD EPYC).", "r²SCAN+rVV10 single point with independent-particle optics (58 atoms, 36 k-points, 1 k-point for the optics, 76 empty bands): 37 s on 16 vCPUs (AMD EPYC).", "Together these used 49 vCPU-minutes."]}}